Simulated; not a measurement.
{"formula": "RbKPdS2", "space_group": "Imm2", "property": "orbital make-up of the electronic states", "method": {"name": "r²SCAN+rVV10, with Löwdin's projections of the states", "program": "our DFT code", "known_error": "In our tests on 61 crystals, our DFT code and VASP agreed within 0.05 eV on a centre and 1 point on a share nine times in ten, but another choice of orbitals often changes a share by 10 to 60% of itself, and typically moves a centre by 0.1 eV, or by 0.3 for an early metal's d and 0.7 for a metal's p."}, "notes": ["Our DFT code projects the states on free atoms' orbitals, made orthogonal by Löwdin's method, and our own script averages over energy, so counts and shares are approximate.", "A shell's centre is the mean energy of the middle 80% of its filled states, over all its element's atoms, and its marks are the means around their 10% and 90% points. Its count includes its share of the bonds, so a formally empty shell has one too.", "Energies are from the valence-band top, and states are counted down to −12 eV, or −17 for Rb 4p, K 3p and S 3p. A shell may have gaps between its marks, so its centre is a mean and needn't be a level. Weight in a distant band can pull a mark far out, and the centre too.", "The shares of the highest filled and the lowest empty state are means over any states that are degenerate with them. Those within 0.3 eV can differ, since a flatter band nearby can outweigh that state.", "The rest of the states lies in shells that aren't named, such as most elements' outer s, or in no orbital, as between the atoms. Most metals' empty p shells aren't projected on, so their neighbours' counts and shares take in part of that weight.", "These states are calculated without spin–orbit coupling, which would split Rb 4p.", "The remaining notes are on the crystal's structure and ground state.", "The gap in r²SCAN+rVV10 is typically 20 to 30% too narrow, by our tests."], "values": {"filled_shells": {"Rb 4p": {"electrons_per_atom": 6.0, "centre_eV": -10.88, "lower_mark_eV": -11.5, "upper_mark_eV": -10.6}, "K 3p": {"electrons_per_atom": 6.0, "centre_eV": -13.98, "lower_mark_eV": -14.2, "upper_mark_eV": -13.7}, "Pd 4d": {"electrons_per_atom": 8.9, "centre_eV": -2.4, "lower_mark_eV": -4.5, "upper_mark_eV": -0.7}, "S 3p": {"electrons_per_atom": 4.9, "centre_eV": -2.31, "lower_mark_eV": -4.5, "upper_mark_eV": -0.5}}, "shares_within_0.3_eV_of_the_valence_band_top_percent": {"S 3p": 56, "Pd 4d": 39, "the rest": 5}, "shares_within_0.3_eV_of_the_conduction_band_bottom_percent": {"S 3p": 46, "Pd 4d": 35, "the rest": 18}, "shares_of_the_highest_filled_state_percent": {"S 3p": 59, "Pd 4d": 37, "the rest": 4}, "shares_of_the_lowest_empty_state_percent": {"S 3p": 42, "Pd 4d": 36, "the rest": 22}}, "structure": {"cell": {"a": 3.62, "b": 7.207, "c": 9.52}, "sites": [["Rb", "2a", 0, 0, 0], ["K", "2a", 0, 0, 0.382], ["Pd", "2b", 0, 0.5, 0.1892], ["S", "4d", 0, 0.2145, 0.6897]], "relaxed_in": "r²SCAN+rVV10", "starting_structure": "a calculated one from the Open Quantum Materials Database"}, "ground_state": {"method": "r²SCAN+rVV10", "program": "our DFT code", "energy_above_hull_meV_per_atom": 7, "magnetic_order": "none"}, "notes_on_the_results": {"notes": ["The highest energy at which Rb 4p holds most of the states is −10.56 eV, and the next band begins 5.50 eV above that. The highest energy at which K 3p holds most of the states is −13.76 eV, and the next band begins 0.65 eV above that."]}, "run_times": {"this_property": ["Our DFT code, r²SCAN+rVV10 single point with density of states (5 atoms, 8×8×8 k-mesh, 17×17×17 k-mesh for the density of states): 29 s on 16 vCPUs (Intel Xeon)."]}}